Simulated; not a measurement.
{"formula": "MnGeOSe", "space_group": "P4/nmm", "property": "Raman spectrum", "method": {"name": "harmonic modes at Γ, from force constants by displacements in r²SCAN+rVV10, and Raman tensors by perturbation theory in PBEsol, with Placzek's formula for a powder's areas at 532 nm and 300 K, off resonance", "program": "The DFT code, with our own scripts for the modes, their symmetries and their areas", "known_error": "In our tests on 11 magnets with a gap, ten of them with a U, half of 62 measured Raman lines were met within 1.2%, and nine in ten within 3.8%."}, "notes": ["Strongest means of largest area. Widths aren't calculated, and a narrow line may stand taller.", "At third order the DFT code takes a magnet only in a GGA without a U, whose gap is usually far too narrow, and the response may then be several times too large.", "Only a few kinds of bond are examined in naming a mode's motion, so it may also stretch others.", "The magnetic order has less symmetry than the atoms, and the modes are averaged over its domains, so any splitting that it causes is left out.", "Scattering by magnons is left out.", "The remaining notes are on the crystal's structure and ground state.", "Without a U, the gap in r²SCAN+rVV10 of a compound with moments on an open d shell can be several times too narrow.", "r²SCAN+rVV10 can choose the wrong magnetic order, or give one to a crystal that really has none."], "caution": "Some of these results are doubtful; see the notes after them.", "structure": {"origin_choice": 2, "cell": {"a": 5.068, "c": 6.563}, "sites": [["Mn", "2c", 0.25, 0.25, 0.1238], ["Ge", "2c", 0.25, 0.25, 0.6788], ["O", "2c", 0.25, 0.25, 0.4208], ["Se", "2a", 0.75, 0.25, 0]], "relaxed_in": "r²SCAN+rVV10", "starting_structure": "a calculated one from the Open Quantum Materials Database"}, "values": {"lines_allowed_by_symmetry": 8, "strongest_line_cm-1": null, "strongest_line_percent_of_area": null, "strongest_line_efficiency_1e-9_per_cm_per_sr": null, "total_efficiency_1e-9_per_cm_per_sr": null, "lines": [{"frequency_cm-1": 37, "symmetry": "Eg", "area_percent_of_strongest": null, "kinetic_energy_and_motion": "Ge 75%, O 24%; shifts GeO groups"}, {"frequency_cm-1": 70, "symmetry": "B1g", "area_percent_of_strongest": null, "kinetic_energy_and_motion": "Se 100%"}, {"frequency_cm-1": 79, "symmetry": "Eg", "area_percent_of_strongest": null, "kinetic_energy_and_motion": "Mn 67%, Se 32%"}, {"frequency_cm-1": 81, "symmetry": "A1g", "area_percent_of_strongest": null, "kinetic_energy_and_motion": "Ge 49%, Mn 42%; shifts GeO groups"}, {"frequency_cm-1": 122, "symmetry": "Eg", "area_percent_of_strongest": null, "kinetic_energy_and_motion": "O 74%, Ge 22%; turns GeO groups"}, {"frequency_cm-1": 192, "symmetry": "Eg", "area_percent_of_strongest": null, "kinetic_energy_and_motion": "Se 64%, Mn 33%"}, {"frequency_cm-1": 292, "symmetry": "A1g", "area_percent_of_strongest": null, "kinetic_energy_and_motion": "Mn 58%, Ge 39%"}, {"frequency_cm-1": 833, "symmetry": "A1g", "area_percent_of_strongest": null, "kinetic_energy_and_motion": "O 87%; stretches Ge–O"}], "optical_modes_by_where_symmetry_allows_them": {"Raman": "3A1g + B1g + 4Eg", "infrared": "3A2u + 3Eu"}, "mean_electronic_permittivity_in_PBEsol": null}, "ground_state": {"method": "r²SCAN+rVV10", "program": "dft", "energy_above_hull_meV_per_atom": 444, "magnetic_order": "antiferromagnetic"}, "notes_on_the_results": {"notes": ["The program's own bound on the numerical error of the Raman tensors, in PBEsol, stayed over a quarter of their largest entry on the meshes that were tried. That happens where the bands are light and the gap is narrow, and here the gap on the k-mesh is about 0.4 eV. So the lines' areas, the permittivity and any longitudinal frequency are unsettled, and nothing that rests on them counts as a value.", "Its lines under 50 cm⁻¹ aren't counted among the strongest, in the shares or in the efficiencies. They lie close to the laser's own line, and their areas go nearly as the inverse square of an unsure frequency. As calculated, and in percent of the strongest line above 50 cm⁻¹, the area is 63 at 37 cm⁻¹.", "By the unsettled areas, the line of largest area above 50 cm⁻¹, at 833 cm⁻¹ and of symmetry A1g, has an efficiency of 38430 × 10⁻⁹ per cm and steradian, and 47% of the area of all the lines above 50 cm⁻¹. Together, they have 81071 × 10⁻⁹ per cm and steradian.", "In the vibration at 833 cm⁻¹, with the largest move of an atom taken as 0.1 Å, the first-order changes of length include +0.12 Å for Ge–O (1.69 Å long) and −0.10 Å for Mn–O (1.95 Å long).", "The Raman tensors hadn't settled with the k-points and the real-space grids. The DFT code bounds their error by 102% of the largest entry, and a strength goes as their square.", "With a least direct gap of only 0.54 eV in PBEsol, the Raman strengths are rough, and in our test a gap of 1.2 eV gave ZnO the wrong strongest line. They grow fast as a gap narrows, so any error in the gap shows in them, and a laser of 2.33 eV that is near the real gap, or above it, gives other strengths, by resonance.", "The lowest frequency is too near zero to tell whether the crystal would distort, since for such a vibration a real one under 60 cm⁻¹ can't be told from an imaginary one.", "An imaginary mode, Eu at 26i cm⁻¹, isn't Raman-active, and so isn't among the lines.", "Its harmonic spectrum, by frozen waves, has a mode of 114i cm⁻¹ at M, so the crystal may distort at 0 K, and all of this is for the undistorted structure.", "The remaining notes are on the crystal's structure and ground state.", "Another structure of this formula, one from OQMD in space group Pca2_1, lies 267 meV per atom below the crystal.", "In its magnetic order, a distortion strains the crystal by up to 0.2%, which is averaged out in the structure that is given."]}, "run_times": {"this_property": ["r²SCAN+rVV10 finite-difference Γ-point phonons with their ground state, 2 runs (16 atoms, spin-polarised): 4.7 min (72 k-points) and 13 min (250 k-points) on 16 vCPUs (Intel Xeon).", "PBEsol single point, 3 runs (16 atoms, spin-polarised): from 14 s (36 k-points) to 26 s (108 k-points) on 4 vCPUs (Intel Xeon), summing to 56 s.", "PBEsol DFPT Raman tensors and χ⁽²⁾ with their ground state (16 atoms, 4×4×4 k-mesh, 8×8×8 k-mesh for the field's response in a reduced basis, spin-polarised): 93 min on 16 vCPUs (Intel Xeon).", "PBEsol DFPT Raman tensors and χ⁽²⁾ with their ground state, 2 runs (16 atoms, spin-polarised): 1.8 h (5×5×5 k-mesh, 10×10×10 k-mesh for the field's response in a reduced basis) and 2.0 h (252 k-points, 1,200-point k-mesh for the field's response in a reduced basis) on 32 vCPUs (Intel Xeon).", "PBEsol single point with band energies, 2 runs (16 atoms, 108 k-points, spin-polarised): 18 s (bands at 27 k-points) and 22 s (bands at 96 k-points) on 16 vCPUs (Intel Xeon).", "Together these used 151 vCPU-hours."]}}